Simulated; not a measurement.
{"material": "amorphous Sb₂₄Ge₈S₆₈", "nominal_atomic_percent": {"Ge": 8.0, "S": 68.0, "Sb": 24.0}, "how_its_cells_were_made": "A learned potential (a NEP) cooled 6 melts of about 100 atoms (starting temperature 1200 K) at 0.7 K/ps, under 0.3 GPa, and another, PET-MAD, annealed them. VASP, in r²SCAN+rVV10 without spin, then relaxed each glass's atoms and volume at 0 K. The melts were cooled under a load, which was chosen to bring six trial glasses near their measured densities. So fast a quench leaves more disorder than a real glass has, and the composition may really crystallise or unmix.", "cell": "Number 2 of 6. One cell's values scatter about the glass's.", "atoms_in_the_cell": {"Ge": 8, "S": 68, "Sb": 24}, "structure": {"method": "A learned potential's quench, last relaxed in r²SCAN+rVV10 by our DFT code.", "cubic_cell_side_angstrom": 14.123, "positions_angstrom": {"Ge": [[7.6, 2.48, 3.96], [10.85, 5.53, 9.5], [13.2, 10.38, 7.88], [1.48, 10.09, 12.95], [13.08, 1.11, 12.16], [7.18, 13.98, 9.01], [14.12, 5.96, 3.61], [6.43, 0.96, 0.94]], "S": [[0.22, 4.35, 2.15], [13.74, 1.04, 9.93], [12.48, 1.44, 1.55], [9.01, 4.73, 10.5], [6.0, 4.34, 8.41], [8.59, 12.85, 7.73], [3.64, 6.36, 3.8], [10.95, 1.54, 12.17], [9.24, 10.64, 12.34], [0.82, 7.7, 2.49], [2.07, 9.42, 7.21], [5.73, 9.63, 12.19], [12.1, 0.28, 8.96], [2.67, 2.73, 8.45], [7.59, 9.44, 9.26], [13.73, 9.66, 11.73], [6.31, 12.79, 10.67], [5.18, 4.34, 10.29], [6.73, 6.53, 2.11], [3.05, 13.19, 8.83], [2.85, 2.09, 1.29], [12.62, 4.45, 10.3], [12.83, 8.5, 6.81], [10.78, 5.42, 7.33], [11.08, 7.65, 10.19], [8.82, 1.26, 5.33], [11.94, 6.39, 4.08], [6.19, 2.9, 14.0], [3.72, 5.44, 0.42], [3.03, 2.97, 4.72], [2.29, 0.82, 11.67], [2.9, 9.75, 4.17], [8.3, 10.63, 0.03], [11.13, 1.79, 8.03], [9.16, 9.21, 1.18], [1.35, 6.02, 10.0], [9.05, 12.28, 3.79], [6.82, 4.27, 5.07], [6.14, 10.95, 3.02], [13.19, 6.33, 13.47], [0.67, 5.73, 5.73], [13.73, 12.22, 6.62], [5.29, 11.05, 6.62], [8.42, 0.23, 0.37], [12.69, 10.15, 3.37], [11.92, 12.55, 5.68], [8.85, 3.46, 2.42], [13.66, 13.26, 13.0], [2.95, 11.48, 12.1], [0.13, 1.23, 6.41], [3.04, 13.11, 2.97], [1.12, 10.12, 8.89], [5.99, 1.13, 3.16], [14.0, 2.96, 12.96], [5.84, 0.73, 7.42], [9.53, 8.84, 4.73], [2.45, 8.07, 12.9], [3.12, 6.9, 9.57], [11.32, 10.8, 8.89], [12.33, 13.81, 4.19], [8.19, 9.9, 5.84], [5.19, 13.46, 0.04], [11.29, 6.87, 2.23], [11.98, 3.13, 4.7], [11.0, 12.42, 0.99], [4.67, 6.25, 10.81], [0.86, 10.64, 0.86], [7.88, 1.55, 10.27]], "Sb": [[3.78, 3.27, 13.47], [8.32, 3.32, 8.61], [7.21, 13.48, 5.78], [5.45, 10.55, 9.94], [8.4, 5.61, 3.62], [5.92, 9.37, 4.87], [7.9, 8.66, 11.54], [3.1, 5.13, 5.83], [2.55, 1.29, 6.5], [3.82, 10.91, 2.19], [13.95, 2.27, 3.43], [3.96, 1.13, 9.86], [2.83, 13.87, 0.58], [4.98, 4.79, 2.44], [1.4, 12.85, 10.65], [2.93, 11.4, 5.97], [0.39, 7.35, 11.9], [11.75, 3.9, 12.57], [13.31, 13.22, 1.44], [10.61, 8.55, 7.93], [9.92, 0.11, 2.39], [13.05, 8.69, 1.31], [12.93, 3.33, 6.97], [10.35, 10.45, 2.97]]}}, "density": {"method": "The volume that VASP's r²SCAN+rVV10 gave after the learned potential's quench.", "known_error": "It was about 4% under the measured density in 32 chalcogenide glasses and films.", "g_per_cm3": 3.35}, "thermal_conductivity": {"method": "Calculated by the harmonic theory of Allen and Feldman, in r²SCAN+rVV10 without spin, by our plane-wave PAW DFT code. That relaxed the cell's atoms again at its volume, to 0.003 eV/Å, and found its force constants by perturbation theory, at 300 eV and Γ. They were interpolated to 4×4×4 wavevectors. The long-ranged forces of the Born charges are left out in this cell, where the filled and empty levels at that k-point, which may be a defect's, lie within 0.5 eV, and the levels there are smeared by 0.05 eV. A mode's diffusivity sums its couplings to the others by the heat flux, and we gave that sum's delta function a Gaussian's standard deviation of 0.52 meV, which is four spacings of the lower half of the modes. The modes have Bose–Einstein statistics, and the structure is frozen at every temperature. Anharmonicity, the long free paths of sound waves, any electrons' heat and a film's interfaces are left out.", "known_error": "It usually reads low, and it failed its check on changes. For about 35 chalcogenide glasses and films at room temperature, it gave a median of about 0.75 of the measured value, and 0.6 to 1.15 for eight in ten. Most bulk selenides read about 0.7, as did Ge₂Sb₂Te₅, the best-measured film, while one laboratory's films and two Te-rich glasses mostly read high. It followed the changes among bulk Ge–Ga–Se glasses, but among like tellurides it did worse than assuming none. Other temperatures are unchecked, and many such glasses soften or crystallise below 600 K.", "at_300_k_w_per_m_k": 0.164, "along_x_y_and_z_at_300_k_w_per_m_k": [0.153, 0.176, 0.163], "by_temperature_w_per_m_k": {"100 K": 0.136, "150 K": 0.151, "200 K": 0.158, "250 K": 0.162, "300 K": 0.164, "400 K": 0.167, "500 K": 0.168, "600 K": 0.169}}, "run_times": ["r²SCAN+rVV10 relaxation, perturbation theory and Allen–Feldman sums in our DFT code (100 atoms): 615 s on 16 vCPUs (AMD EPYC)."]}